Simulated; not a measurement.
{"formula": "AuGa", "space_group": "Pnma", "property": "electric field gradients and quadrupole couplings", "method": {"name": "r²SCAN", "program": "dft", "known_error": "These runs use's own PAW data, which differ from the ground state's."}, "notes": ["The gradients are for atoms at rest. Vzz is the tensor's principal value of largest size. A coupling is the size of eQVzz/h, for the isotope's tabulated quadrupole moment Q (Stone, IAEA, INDC(NDS)-0833, 2021).", "Spin–orbit coupling is left out, which can move the gradients at and beside Au. In our tests it moved some heavy elements' by next to nothing, and Bi's in Bi₂Se₃ by over half."], "caution": "Some of these results are doubtful; see the notes after them.", "structure": {"cell": {"a": 6.117, "b": 3.658, "c": 6.344}, "sites": [["Au", "4c", 0.0047, 0.25, 0.1883], ["Ga", "4c", 0.1789, 0.25, 0.5761]], "relaxed_in": "r²SCAN", "starting_structure": "a guess, made by putting other elements into another crystal's structure, and relaxing or resizing it with learned potentials"}, "values": {"sites": {"Au": {"Vzz_1e21_V_per_m2": -9.45, "asymmetry": 0.75, "Vzz_axis": "along c", "isotope": "197Au", "quadrupole_coupling_size_MHz": 125, "highest_NQR_line_MHz": 68.0}, "Ga": {"Vzz_1e21_V_per_m2": -3.81, "asymmetry": 0.05, "isotope": "69Ga", "quadrupole_coupling_size_MHz": 15.7, "highest_NQR_line_MHz": 7.88}}}, "ground_state": {"method": "r²SCAN", "program": "dft", "energy_above_hull_meV_per_atom": 0, "magnetic_order": "none"}, "notes_on_the_results": {"notes": ["By Löwdin's projections in the DFT code, Au's d orbitals hold 9.57 electrons, and dxy + dx²−y² − (dxz + dyz)/2 − dz² is +0.02, with z along the axis of Vzz. These counts move charge from anions to cations, so they compare only between sites with like neighbours, and to about 0.03 electron. A positive imbalance makes Vzz more positive, but uneven p orbitals, which aren't counted, often outweigh it.", "The gradient at Au is less sure than the known error says. Those of linear gold(I) were 11 to 38% too small, and those of square-planar gold(III) up to 1.9 mm/s off, most of all where the measured one is near zero.", "At Ga, a coarser mesh of k-points may change the gradient by up to a quarter, or by 0.04 × 10²¹ V/m² where it is small.", "The remaining notes are on the crystal's structure and ground state.", "The crystal's relaxation began in space group P2_1/m with 8 atoms in the primitive cell, and ended within 0.03 Å of the higher symmetry of space group Pnma."]}, "run_times": {"this_property": ["r²SCAN single point with electric field gradients (8 atoms, 2,904 k-points): 2.2 min on 4 vCPUs (Intel Xeon).", "r²SCAN single point with electric field gradients on a coarser k-mesh as a check (8 atoms, 1,344 k-points): 29 s on 4 vCPUs (Intel Xeon).", "r²SCAN single point (8 atoms, 600 k-points): 34 s on 4 vCPUs (AMD EPYC).", "Together these used 13 vCPU-minutes."]}}